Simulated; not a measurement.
{"formula": "Mn13Ge2", "space_group": "P-1", "property": "magnetic ground state among collinear orders", "method": {"name": "r²SCAN", "program": "dft", "known_error": "On metals of V to Ni other than oxides and halides in our tests, it told rightly whether a magnet has a net moment or is an antiferromagnet in 82 of 96, made strong magnets' net moments 14% too large on average, and gave moments to 13 of 22 that have no magnetic order. Its competing phases and elements may have used any of our builds. Put on one zero, their energies agreed within 0.13 meV per atom in nine of ten, but about one magnetic run in fifty ended in another state."}, "notes": ["The moments are spins alone, and a site's is that within a sphere whose radius is about 0.4 of its atom's shortest bond.", "A label such as Mn1 counts that element's sites, in the structure's order.", "Plain r²SCAN's moments in the antiferromagnetic metals that we tested were about right where the measured ones are large, but 1 to 2 μB too high where those are about 2 μB or less. Plain r²SCAN also gives moments, small or large, to many metals that have no magnetic order.", "r²SCAN's large moments on Mn made several metals' volumes over 5% too large in our tests."], "caution": "Some of these results are doubtful; see the notes after them.", "structure": {"cell": {"a": 6.523, "b": 6.766, "c": 7.198, "alpha": 122.34, "beta": 120.09, "gamma": 86.91}, "sites": [["Mn", "1a", 0, 0, 0], ["Mn", "2i", 0.1488, 0.4718, 0.4211], ["Mn", "2i", 0.2573, 0.9372, 0.7879], ["Mn", "2i", 0.3779, 0.4016, 1.1676], ["Mn", "2i", 0.0827, 0.7371, 0.2259], ["Mn", "2i", 0.2207, 0.2148, 0.6159], ["Mn", "2i", 0.3114, 0.6797, 0.9856], ["Ge", "2i", 0.4575, 0.1608, 0.3862]], "relaxed_in": "r²SCAN", "starting_structure": "a calculated one from the Alexandria database"}, "values": {"magnetic_order": "antiferromagnetic", "kind_of_order_is_decided_in_this_method": true, "net_moment_μB_per_formula_unit": 0.0, "site_moments_μB": {"Mn1": [3.63, -3.63], "Mn5": [3.78, -3.78], "Mn2": [3.73, -3.73], "Mn6": [3.77, -3.77], "Mn3": [3.72, -3.72], "Mn7": [3.77, -3.77], "Mn4": [3.66, -3.66], "Ge": [0.12, -0.12]}, "list_of_orders": [{"order": "the ground state's order (spins opposed in all of the Mn4–Mn5 pairs at 2.62 Å, all of the Mn2–Mn3 pairs at 2.62 Å, all of the Mn2–Mn2 pairs at 2.62 Å, all of the Mn3–Mn4 pairs at 2.62 Å, all of the Mn4–Mn7 pairs at 2.66 Å and all of the Mn5–Mn6 pairs at 2.67 Å)", "energy_meV_per_magnetic_atom": -187}, {"order": "spins opposed in all of the Mn4–Mn5 pairs at 2.62 Å, all of the Mn2–Mn3 pairs at 2.62 Å, all of the Mn2–Mn2 pairs at 2.62 Å, all of the Mn3–Mn4 pairs at 2.62 Å, none of the Mn4–Mn7 pairs at 2.66 Å and all of the Mn5–Mn6 pairs at 2.67 Å", "energy_meV_per_magnetic_atom": -124}, {"order": "spins opposed in all of the Mn4–Mn5 pairs at 2.62 Å, all of the Mn2–Mn3 pairs at 2.62 Å, all of the Mn2–Mn2 pairs at 2.62 Å, all of the Mn3–Mn4 pairs at 2.62 Å, all of the Mn4–Mn7 pairs at 2.66 Å and none of the Mn5–Mn6 pairs at 2.67 Å", "energy_meV_per_magnetic_atom": -121}, {"order": "parallel spins", "energy_meV_per_magnetic_atom": 0}]}, "ground_state": {"method": "r²SCAN", "program": "dft", "energy_above_hull_meV_per_atom": 51}, "notes_on_the_results": {"notes": ["By their coarse meshes of k-points, the list's energies can be several meV off.", "The crystal's relaxation moved far from the starting structure.", "Spins are opposed in all of the Mn2–Mn3 pairs at 2.62 Å and in all of the Mn4–Mn5 pairs at 2.62 Å. The spins form alternating (1 −1 0) layers, 1.4 to 1.6 Å apart.", "This is the lowest state found from 75 collinear starts. The list's distances and energies, per Mn, are from rougher runs with fewer k-points, on one structure close to the final one. With the two compared states relaxed and with the full k-points, this state lies 148 meV per Mn below parallel spins. The list leaves out further states, from −90 up."]}}